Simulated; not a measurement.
{"formula": "Sr2ZnSbO6", "space_group": "I4/m", "property": "Mössbauer parameters", "of": {"nucleus": "121Sb"}, "method": {"name": "r²SCAN", "program": "dft", "known_error": "In our tests its isomer shifts missed 16 measured ones by 0.5 mm/s on average, and its quadrupole couplings missed 83 measured ones of various elements, three of them Sb's, by 10% in the median."}, "notes": ["The parameters are for atoms at rest. Velocities are for the γ ray of 37.13 keV. The coupling is eQVzz, for the ground level's tabulated quadrupole moment Q of −543 mb (Stone, IAEA, INDC(NDS)-0833, 2021).", "The hyperfine field rests on the calculated magnetic order, leaves out its orbital and dipolar parts, and isn't given as a value. At Sb in Pd₂MnSb it was 15% too large (Phys. Rev. C 13, OSTI 7362589).", "The isomer shift is against InSb, from the density at the nucleus by a straight line that is fitted to the measured shifts of 16 sites. In our tests that line put InSb itself at +0.47 mm/s, and not at zero. How well it ranks similar crystals hasn't been tested.", "Spin–orbit coupling is left out, which can move the gradients at and beside Sb. In our tests it moved some heavy elements' by next to nothing, and Bi's in Bi₂Se₃ by over half.", "The gradients are those of the magnetic state, whose order, uneven filling of the orbitals or slight distortion can give a site a gradient or an asymmetry that the structure's symmetry forbids.", "The remaining notes are on the crystal's structure and ground state.", "r²SCAN can give a metal moments that are too large, or that the real one lacks, and can choose the wrong order."], "caution": "Some of these results are doubtful; see the notes after them.", "structure": {"cell": {"a": 5.611, "c": 8.061}, "sites": [["Sr", "4d", 0, 0.5, 0.25], ["Zn", "2a", 0, 0, 0], ["Sb", "2b", 0, 0, 0.5], ["O", "4e", 0, 0, 0.2552], ["O", "8h", 0.2164, 0.2925, 0]], "relaxed_in": "r²SCAN", "starting_structure": "a calculated one from the Open Quantum Materials Database"}, "values": {"sites": {"Sb": {"isomer_shift_mm_per_s": 8.16, "quadrupole_coupling_mm_per_s": -0.18, "Vzz_1e21_V_per_m2": 0.41, "asymmetry": 0, "Vzz_axis": "along c (towards a neighbouring O)", "contact_hyperfine_field_T": null}}}, "ground_state": {"method": "r²SCAN", "program": "dft", "energy_above_hull_meV_per_atom": 67, "magnetic_order": "ferromagnetic"}, "notes_on_the_results": {"notes": ["At Sb, a coarser mesh of k-points changes the quadrupole coupling by 0.02 mm/s.", "At Sb the calculation gives a contact hyperfine field of −25.2 T, counted as positive along the crystal's net spin moment.", "By Löwdin's projections, Sb's valence shell holds 0.91 s and 1.80 p electrons, of which the p orbital along the axis of Vzz holds 0.60 electrons, and the two across it 0.60 each on average. These counts move charge from anions to cations, so they compare only between sites with like neighbours, and to about 0.03 electron. In our tests an imbalance of under 0.2 electron followed the gradient poorly. In a few test crystals an s electron was worth about −19 mm/s of shift, and a p electron +1.", "The remaining notes are on the crystal's structure and ground state.", "The crystal's carriers and moments are those of holes in its anions' p bands. A functional without exact exchange spreads such holes too far, and so can a hybrid on the same symmetric structure. A real crystal would probably trap them, on single anions or in bonds between two, and not be a magnetic metal."]}, "run_times": {"this_property": ["r²SCAN single point with electric field gradients, 2 runs (10 atoms, spin-polarised): 43 s (12×12×12 k-mesh) and 64 s (15×15×15 k-mesh) on 16 vCPUs (Intel Xeon).", "r²SCAN single point (10 atoms, 9×9×9 k-mesh, spin-polarised): 16 s on 16 vCPUs (AMD EPYC).", "Together these used 33 vCPU-minutes."]}}